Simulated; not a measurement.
{"formula": "HfZrTiAl", "space_group": "I-4m2", "property": "magnetic ground state among collinear orders", "method": {"name": "r²SCAN", "program": "dft", "known_error": "On metals with no moment on V to Ni or in an f shell in our tests, it told rightly whether a magnet has a net moment or is an antiferromagnet in 4 of 7, gave moments to 7 of 18 that have no magnetic order, and made weak magnets' moments several times too large. Its competing phases and elements may have used any of our builds. Put on one zero, their energies agreed within 0.13 meV per atom in nine of ten, but about one magnetic run in fifty ended in another state."}, "notes": ["The moments are spins alone, and a site's is that within a sphere whose radius is about 0.4 of its atom's shortest bond.", "The values with spin–orbit coupling rest on a further run, with no atom moved and the spins started along c. All the others leave it out."], "caution": "Some of these results are doubtful; see the notes after them.", "values": {"magnetic_order": "antiferromagnetic", "kind_of_order_is_decided_in_this_method": false, "net_moment_μB_per_formula_unit": 0.0, "site_moments_μB": {"Hf": [0.04, -0.04], "Zr": [0.04, -0.04], "Ti": [0.37, -0.37]}, "with_spin_orbit": {"sizes_of_spin_moments_μB": {"Ti": 0.34}}, "without_it_on_the_same_k_points": {"sizes_of_spin_moments_μB": {"Ti": 0.33}}, "list_of_orders": [{"order": "the ground state's order (spins opposed in half of the Ti–Ti pairs at 4.16 Å)", "energy_meV_per_magnetic_atom": -1.2}, {"order": "parallel spins (0.1 μB on Ti)", "energy_meV_per_magnetic_atom": -0.9}, {"order": "no moments", "energy_meV_per_magnetic_atom": 0}]}, "structure": {"cell": {"a": 4.155, "c": 9.021}, "sites": [["Hf", "2a", 0, 0, 0], ["Zr", "2c", 0, 0.5, 0.25], ["Ti", "2b", 0, 0, 0.5], ["Al", "2d", 0, 0.5, 0.75]], "relaxed_in": "r²SCAN", "starting_structure": "a calculated one from the Alexandria database"}, "ground_state": {"method": "r²SCAN", "program": "dft", "energy_above_hull_meV_per_atom": 72}, "notes_on_the_results": {"notes": ["By their coarse meshes of k-points, the list's energies can be several meV off.", "The magnetic order is undecided, since the lowest states are too close to rank with confidence. The values are for one of them. Spins are opposed in half of the Ti–Ti pairs at 4.16 Å and in half at 5.38 Å. The spins form alternating (101) layers, 3.8 Å apart. DFT often gives a metal weak moments that the real one lacks, so this one's may not be real.", "This is the lowest state found from eight collinear starts. The list's distances and energies, per Ti, are from rougher runs with fewer k-points, on the structure relaxed from parallel spins. With the two compared states relaxed and with the full k-points, this state lies 0.8 meV per Ti below parallel spins."]}}